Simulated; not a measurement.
{"formula": "CaWO4·2H2O", "space_group": "C2/c", "property": "spin–orbit splittings at the band edges", "method": {"name": "r²SCAN with spin–orbit coupling", "program": "dft", "known_error": "In our tests on 11 semiconductors with no atom heavier than tellurium, r²SCAN's split-off energies were typically 5% under the measured ones (in Carrier and Wei, arXiv:cond-mat/0403409), while its gaps are usually too narrow, and its spin splittings have had only one test against measurement (Sakano et al., arXiv:1205.3005)."}, "notes": ["The bands, and so the gap, were made self-consistent with spin–orbit coupling, with no atom moved.", "The crystal has an inversion, which with time reversal keeps every level twofold, so no band's spins are split.", "The remaining notes are on the crystal's structure and ground state.", "In a wide-gap oxide of Ti, V, Nb, Ta, Mo or W, the gap in r²SCAN+rVV10 is typically 0 to 15% below the measured edge of absorption, by our tests."], "structure": {"cell": {"a": 6.917, "b": 15.512, "c": 6.103, "beta": 121.79}, "sites": [["Ca", "4e", 0, 0.1811, 0.25], ["W", "4e", 0, 0.6651, 0.25], ["O", "8f", 0.1192, 0.2686, 0.6104], ["O", "8f", 0.2086, 0.0715, 0.5366], ["O", "8f", 0.2746, 0.1007, 0.0164], ["H", "8f", 0.221, 0.0091, 0.5222], ["H", "8f", 0.2364, 0.0812, 0.7095]], "relaxed_in": "r²SCAN+rVV10", "starting_structure": "a calculated one from the Open Quantum Materials Database"}, "values": {"r²SCAN_gap_without_the_coupling_eV": 5.51, "r²SCAN_gap_with_the_coupling_eV": 5.48, "valence_top_at": "Γ", "conduction_bottom_at": "Γ", "valence_spin_splitting_meV": 0, "valence_spin_splitting_coefficient_α_eV_Å": 0, "conduction_spin_splitting_meV": 0, "conduction_spin_splitting_coefficient_α_eV_Å": 0}, "ground_state": {"method": "r²SCAN+rVV10", "program": "dft", "energy_above_hull_meV_per_atom": 56, "magnetic_order": "none"}, "notes_on_the_results": {"notes": ["Without the coupling, neither edge is a threefold level that lies clear of the other bands, so no split-off energy is given."]}, "run_times": {"this_property": ["r²SCAN single point (24 atoms, 40 k-points): 18 s on 4 vCPUs (Intel Xeon).", "r²SCAN single point (24 atoms, 144 k-points): 20 s on 16 vCPUs (Intel Xeon).", "r²SCAN single point with band energies, 2 runs (24 atoms, 40 k-points): 10 s (bands at 20 k-points) and 11 s (bands at 64 k-points) on 16 vCPUs (Intel Xeon).", "r²SCAN+SOC single point with band energies (24 atoms, 40 k-points, with a search for the band edges over many further k-points): 35 s on 16 vCPUs (Intel Xeon).", "Together these used 21 vCPU-minutes."]}}